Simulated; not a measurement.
{"formula": "KV(SO4)2", "space_group": "R-3", "property": "band gap", "method": {"name": "HSE06, without phonons or spin–orbit coupling", "program": "dft", "known_error": "In our tests on seven magnetic oxides of Ti or V, HSE06's gap was 0.9 to 2.2 eV wider than the measured one."}, "notes": ["The least direct gap is taken within one spin.", "Excitations within a partly filled d shell can absorb light far below this gap.", "Coordinates of k are in the reciprocal axes of the conventional cell.", "The remaining notes are on the crystal's structure and ground state.", "r²SCAN+U can choose the wrong magnetic order, or give one to a crystal that really has none."], "caution": "The crystal's structure or ground state is in some doubt; see the notes after the results.", "values": {"band_gap_eV": 3.36, "gap_type": "indirect", "valence_top_at": "zone-boundary point k = (0, 0.5, 1)", "conduction_bottom_at": "Γ", "least_direct_gap_eV": 3.49, "least_direct_gap_at": "zone-boundary point k = (0, 0.5, 1)", "sizes_of_the_largest_moments_within_atomic_spheres_μB": {"V": 1.58}}, "structure": {"cell": {"a": 4.805, "c": 23.699}, "sites": [["K", "3a", 0, 0, 0], ["V", "3b", 0, 0, 0.5], ["S", "6c", 0, 0, 0.2381], ["O", "6c", 0, 0, 0.2993], ["O", "18f", 0.0287, 0.3902, 0.8834]], "relaxed_in": "r²SCAN+U (U = 1 eV on V)", "starting_structure": "a calculated one from the Materials Project"}, "ground_state": {"method": "r²SCAN+U", "program": "dft", "energy_above_hull_meV_per_atom": 0, "band_gap_eV": 1.68, "magnetic_order": "ferromagnetic", "kind_of_order_is_decided_in_this_method": false}, "notes_on_the_results": {"notes": ["Both edges belong to the majority spin.", "The remaining notes are on the crystal's structure and ground state.", "The magnetic order is undecided, since the lowest states are too close to rank with confidence."]}, "run_times": {"this_property": ["HSE06 single point with band energies (12 atoms, 49 k-points, bands at 3 k-points, spin-polarised): 18 s on 16 vCPUs (AMD EPYC)."]}}